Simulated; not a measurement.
{"formula": "SrAl2Br8", "space_group": "P2/c", "property": "band gap", "method": {"name": "HSE06, without phonons or spin–orbit coupling, but for the values that name the coupling", "program": "dft"}, "structure": {"cell": {"a": 7.167, "b": 7.365, "c": 13.528, "beta": 92.52}, "sites": [["Sr", "2e", 0, 0.165, 0.25], ["Al", "4g", 0.1773, 0.255, 0.9145], ["Br", "4g", 0.1293, 0.1705, 0.6171], ["Br", "4g", 0.2658, 0.4904, 0.3282], ["Br", "4g", 0.2374, 0.3284, 0.0791], ["Br", "4g", 0.3522, 0.0069, 0.8679]], "relaxed_in": "r²SCAN+rVV10", "starting_structure": "a guess, made by putting other elements into another crystal's structure, and relaxing or resizing it with learned potentials"}, "values": {"band_gap_eV": 5.26, "gap_type": "direct", "valence_top_at": "Γ", "conduction_bottom_at": "Γ", "least_direct_gap_eV": 5.26, "band_gap_with_spin_orbit_eV": 5.22}, "ground_state": {"method": "r²SCAN+rVV10", "program": "dft", "energy_above_hull_meV_per_atom": 0, "band_gap_eV": 4.64, "magnetic_order": "none"}, "notes_on_the_results": {"notes": ["The gap with spin–orbit coupling is HSE06's, less the 0.04 eV that the coupling takes from the gap in r²SCAN on this structure."], "on_the_method": {"known_error": "In our tests on ten ionic halides to which it gave 4 to 6 eV, HSE06 was 1.1 to 2.6 eV narrower than the measured band gap."}}, "run_times": {"this_property": ["HSE06 single point with band energies (22 atoms, 8 k-points, bands at 4 k-points): 22 s on 32 vCPUs (Intel Xeon).", "r²SCAN single point (22 atoms, 18 k-points): 14 s on 4 vCPUs (Intel Xeon).", "r²SCAN single point (22 atoms, 75 k-points): 14 s on 16 vCPUs (Intel Xeon).", "r²SCAN single point with band energies, 2 runs (22 atoms, 18 k-points): 13 s (bands at 11 k-points) and 28 s (bands at 42 k-points) on 16 vCPUs (Intel Xeon).", "r²SCAN+SOC single point with band energies (22 atoms, 18 k-points, with a search for the band edges over many further k-points): 19 s on 16 vCPUs (Intel Xeon).", "Together these used 32 vCPU-minutes.", "Of these, the runs added for a study of the band edges with spin–orbit coupling (methods run: r²SCAN, r²SCAN+SOC) used 21 vCPU-minutes.", "A calculation may also rest on runs that weren't added for it."]}}